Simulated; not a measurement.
{"formula": "PdZn", "space_group": "Pm-3m", "property": "relaxed structure and formation energy", "method": {"name": "r²SCAN", "program": "dft", "known_error": "On alloys and other crystals with few anions or none in our tests, it missed measured formation enthalpies by 0.05 eV per atom and volumes by 1.5% on average. Its competing phases and elements may have used any of our builds. Put on one zero, their energies agreed within 0.13 meV per atom in nine of ten, but about one magnetic run in fifty ended in another state."}, "notes": ["A learned potential took the relaxation's first steps, and DFT finished it. No distortion of lower symmetry was looked for, except any that an order of spins or orbitals brings, so the crystal may be unstable against one.", "The hull is built from a list of measured and predicted phases of these elements, in the same method. Most of those were relaxed by a learned potential and then loosely by DFT, which in a few left the potential's cell as it was.", "In our tests the cohesive energies of 22 transition metals missed by 0.4 eV per atom on average, and a compound carries its elements' errors in proportion.", "The states at the Fermi level are averaged over about 0.1 eV.", "The formation energy is relative to fcc Pd (ferromagnetic in r²SCAN, unlike the real metal; the moments lower that metal by about 10 meV per Pd atom) and hcp Zn."], "structure": {"cell": {"a": 3.031}, "sites": [["Pd", "1a", 0, 0, 0], ["Zn", "1b", 0.5, 0.5, 0.5]], "relaxed_in": "r²SCAN", "before_relaxation": {"source": "a calculated one from the Alexandria database", "space_group": "Pm-3m", "cell": {"a": 3.069}, "sites": [["Pd", "1a", 0, 0, 0], ["Zn", "1b", 0.5, 0.5, 0.5]]}}, "values": {"formation_energy_eV_per_atom": -0.585, "energy_above_hull_meV_per_atom": 11, "cohesive_energy_eV_per_atom": 3.37, "band_gap_eV": 0.0, "states_at_fermi_level_per_eV_per_atom": 0.39, "unenhanced_sommerfeld_coefficient_mJ_per_K2_per_mol_of_atoms": 0.91, "density_g_per_cm3": 10.25, "volume_Å3_per_atom": 13.92, "magnetic_order": "none", "dimensions_of_bonding": 3, "is_polar": false, "nearest_neighbours_Å": {"Pd–Zn": 2.62}, "neighbours": {"Pd": "8 Zn at 2.62 Å and 6 Pd at 3.03 Å", "Zn": "8 Pd at 2.62 Å and 6 Zn at 3.03 Å"}, "lowest_mixture_of_other_formulas": [{"formula": "Pd3Zn4", "space_group": "Immm", "share_of_atoms": 0.5, "formation_energy_eV_per_atom": -0.518, "structure_is_from": "Alexandria"}, {"formula": "Pd4Zn3", "space_group": "R-3", "share_of_atoms": 0.5, "formation_energy_eV_per_atom": -0.535, "structure_is_from": "Alexandria"}], "energy_above_that_mixture_meV_per_atom": -59}, "measured": ["Measured at an unlisted temperature, in space group P4/mmm: a = 2.899 Å and c = 3.346 Å (Monatshefte für Chemie 81, 679, 1950; COD 1538775). The relaxed volume is 1.0% smaller. The relaxed crystal is more symmetric than the measured one: its cell's shape differs by strains of up to 9.6%.", "Measured on ZnPd (P4/mmm): volume 14.06 Å³/atom (diffraction)."], "notes_on_the_results": {"notes": ["The crystal lies 11 meV per atom above another structure of this formula, a measured one (COD 1538775) in space group P4/mmm. That structure has a formation energy of −0.596 eV per atom and 13.9 Å³ per atom, and is listed with 2 atoms in its primitive cell. On its own mesh of k-points, that structure's gap is zero in r²SCAN.", "The relaxed crystal is itself among the listed phases, one built by analogy with a form of MgPd.", "No lower state came from starting with parallel spins."]}, "run_times": {"relaxation_and_ground_state": ["The learned potential PET-MAD, first guess at the structure, which DFT may not use (2 atoms): 11 s on 4 vCPUs (AMD EPYC).", "r²SCAN single point, 4 runs (2 atoms): from 5 s (500 k-points, spin-polarised) to 6 s (2,048 k-points, spin-polarised, light settings) on 4 vCPUs (AMD EPYC), summing to 21 s.", "r²SCAN relaxation, 2 runs (2 atoms): 9 s (3,456 k-points, 5 steps) and 12 s (8,788 k-points, 4 steps) on 4 vCPUs (AMD EPYC).", "r²SCAN single point with band energies (2 atoms, 1,458 k-points, bands at 248 k-points): 6 s on 4 vCPUs (AMD EPYC).", "Together these used 3.9 vCPU-minutes."]}}